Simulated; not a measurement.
{"formula": "Rb2Ce2CdSe6", "space_group": "C2/m", "property": "electric field gradients and quadrupole couplings", "method": {"name": "r²SCAN+rVV10", "program": "dft", "known_error": "In our tests on 74 crystals, 83 quadrupole couplings of various elements lay typically 10% from the measured ones, and within 25% four times in five, though small ones can be far off."}, "notes": ["The gradients are for atoms at rest. Vzz is the tensor's principal value of largest size. A coupling is the size of eQVzz/h, for the isotope's tabulated quadrupole moment Q (Stone, IAEA, INDC(NDS)-0833, 2021). A site's number counts its element's sites in the structure's order.", "Spin–orbit coupling is left out, which can move the gradients at and beside Ce. In our tests it moved some heavy elements' by next to nothing, and Bi's in Bi₂Se₃ by over half.", "The remaining notes are on the crystal's structure and ground state.", "r²SCAN leaves the 4f electron of trivalent Ce at the Fermi level, which can make an insulator a metal. A partly filled 4f shell has several states in r²SCAN, and a calculation can end in one that is up to 0.1 eV per atom above the lowest.", "The gap in r²SCAN+rVV10 is typically 20 to 30% too narrow, by our tests."], "caution": "The crystal's structure or ground state is in some doubt; see the notes after the results.", "structure": {"cell": {"a": 7.183, "b": 12.493, "c": 8.389, "beta": 106.04}, "sites": [["Rb", "4g", 0, 0.1628, 0], ["Ce", "4h", 0, 0.3336, 0.5], ["Cd", "2c", 0, 0, 0.5], ["Se", "4i", 0.2715, 0, 0.3069], ["Se", "8j", 0.2327, 0.1696, 0.6952]], "relaxed_in": "r²SCAN+rVV10", "starting_structure": "a calculated one from the Alexandria database"}, "values": {"sites": {"Rb": {"Vzz_1e21_V_per_m2": -4.78, "asymmetry": 0.16, "Vzz_axis": "at 44° to its shortest bond (to Se)", "isotope": "87Rb", "quadrupole_coupling_size_MHz": 15.4, "highest_NQR_line_MHz": 7.75}, "Ce": {"Vzz_1e21_V_per_m2": 3.87, "asymmetry": 0.15}, "Cd": {"Vzz_1e21_V_per_m2": -2.26, "asymmetry": 0.66}, "Se1": {"Vzz_1e21_V_per_m2": 7.87, "asymmetry": 0.14}, "Se2": {"Vzz_1e21_V_per_m2": 6.52, "asymmetry": 0.22}}}, "ground_state": {"method": "r²SCAN+rVV10", "program": "dft", "energy_above_hull_meV_per_atom": 79, "magnetic_order": "none"}, "notes_on_the_results": {"notes": ["The remaining notes are on the crystal's structure and ground state.", "Its Ce comes out tetravalent, with no moment, which is doubtful in a compound without N, O, F or Cl: in our tests Ce was trivalent in all 30 such compounds that had a gap and a measured structure, though most of their formulas ask for that. So the real crystal, if it exists, may have moments on Ce, and then a narrower gap or none, whatever the method's usual error."]}, "run_times": {"this_property": ["r²SCAN+rVV10 single point with electric field gradients (11 atoms, 108 k-points): 57 s on 16 vCPUs (Intel Xeon)."]}}